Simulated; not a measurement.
{"formula": "Cu2Ga2Te3Se", "space_group": "C2", "property": "relaxed structure and formation energy", "method": {"name": "r²SCAN+rVV10", "program": "dft", "known_error": "On compounds with a large volume per atom in our tests, it missed measured formation enthalpies by 0.06 eV per atom and volumes by 1.7% on average. Its competing phases and elements may have used one too. Put on one zero, their energies agreed within 0.13 meV per atom in nine of ten, but about one magnetic run in fifty ended in another state."}, "notes": ["A learned potential took the relaxation's first steps, and DFT finished it. No distortion of lower symmetry was looked for, except any that an order of spins or orbitals brings, so the crystal may be unstable against one.", "The values with spin–orbit coupling rest on a further run, with no atom moved. All the others leave it out.", "The hull is built from a list of measured and predicted phases of these elements, in the same method. Most of those were relaxed by a learned potential and then loosely by DFT, which in a few left the potential's cell as it was.", "In our tests the cohesive energies of 22 transition metals missed by 0.4 eV per atom on average, and a compound carries its elements' errors in proportion.", "A label such as Te1 counts that element's sites, in the structure's order.", "The formation energy is relative to fcc Cu, α-Ga, trigonal Te and trigonal Se.", "Our list of phases has no other structure of this formula, so none was compared.", "r²SCAN+rVV10 puts Cu's and Ag's filled d levels too high, so such a compound's gap is typically 0.6 to 1.1 eV too narrow, and can close.", "With spin–orbit coupling a gap in r²SCAN+rVV10 is usually too narrow, so it needn't be nearer the real one than the gap without."], "caution": "Some of these results are doubtful; see the notes after them.", "values": {"formation_energy_eV_per_atom": -0.368, "energy_above_hull_meV_per_atom": 12, "cohesive_energy_eV_per_atom": 3.44, "band_gap_eV": 0.69, "gap_is_direct": true, "least_direct_gap_eV": 0.69, "density_g_per_cm3": 5.93, "volume_Å3_per_atom": 25.49, "magnetic_order": "none", "formation_energy_with_spin_orbit_eV_per_atom": -0.362, "band_gap_with_spin_orbit_eV": 0.56, "least_direct_gap_with_spin_orbit_eV": 0.56, "dimensions_of_bonding": 3, "is_polar": true, "nearest_neighbours_Å": {"Cu–Se": 2.41, "Ga–Se": 2.46, "Cu–Te": 2.55}, "neighbours": {"Cu": "1 Se at 2.41 Å and 3 Te (2 at 2.55 and 1 at 2.57 Å) [CuSeTe₃ tetrahedron, angles 106 to 113°]", "Ga": "1 Se at 2.46 Å and 3 Te (2 at 2.62 and 1 at 2.64 Å) [GaSeTe₃ tetrahedron]", "Te1": "2 Cu at 2.57 Å and 2 Ga at 2.64 Å", "Te2": "2 Cu at 2.55 Å and 2 Ga at 2.62 Å", "Se": "2 Cu at 2.41 Å and 2 Ga at 2.46 Å"}, "shortest_distances_of_other_pairs_Å": {"Cu–Cu": 3.96, "Cu–Ga": 3.97, "Ga–Ga": 4.0}, "lowest_mixture_of_other_formulas": [{"formula": "CuGaTe2", "space_group": "I-42d", "share_of_atoms": 0.75, "formation_energy_eV_per_atom": -0.32, "structure_is_from": "the Materials Project"}, {"formula": "CuGaSe2", "space_group": "I-42d", "share_of_atoms": 0.25, "formation_energy_eV_per_atom": -0.561, "structure_is_from": "the Materials Project"}], "energy_above_that_mixture_meV_per_atom": 12}, "structure": {"cell": {"a": 13.085, "b": 5.904, "c": 5.892, "beta": 116.36}, "sites": [["Cu", "4c", 0.1189, 0, 0.8558], ["Ga", "4c", 0.1216, 0.4752, 0.3824], ["Te", "2a", 0, 0.7449, 0], ["Te", "4c", 0.2497, 0.736, 0.7633], ["Se", "2b", 0, 0.2322, 0.5]], "relaxed_in": "r²SCAN+rVV10", "before_relaxation": {"source": "a calculated one from the Open Quantum Materials Database", "space_group": "C2", "cell": {"a": 13.236, "b": 5.985, "c": 5.985, "beta": 116.55}, "sites": [["Cu", "4c", 0.1195, 0, 0.8573], ["Ga", "4c", 0.121, 0.4753, 0.3827], ["Te", "2a", 0, 0.7469, 0], ["Te", "4c", 0.2498, 0.7373, 0.7639], ["Se", "2b", 0, 0.2287, 0.5]]}}, "notes_on_the_results": {"notes": ["With a gap as narrow as this crystal's, r²SCAN+rVV10 can put the wrong valley lowest, as it does in Ge.", "Through its 3 Te and 1 Se, Cu shares corners with 4 Cu (Cu–Se/Te–Cu 108 to 114°) and 8 Ga. Through its 3 Te and 1 Se, Ga shares corners with 8 Cu and 4 Ga (Ga–Se/Te–Ga 106 to 109°).", "No moments survive from a start with parallel spins.", "The band gap is direct, at Γ."]}, "run_times": {"relaxation_and_ground_state": ["The learned potential PET-MAD, first guess at the structure, which DFT may not use (8 atoms): 16 s on 4 vCPUs (AMD EPYC).", "r²SCAN+rVV10 single point, 4 runs (8 atoms): from 14 s (60 k-points) to 35 s (240 k-points) on 4 vCPUs, summing to 87 s.", "r²SCAN+rVV10 relaxation (8 atoms, 96 k-points, 6 steps): 27 s on 4 vCPUs (Intel Xeon 6975P-C).", "r²SCAN+rVV10 single point with band energies, 2 runs (8 atoms, 135 k-points): 13 s (bands at 5 k-points) and 87 s (bands at 179 k-points) on 4 vCPUs.", "r²SCAN+rVV10+SOC single point with band energies, 2 runs (8 atoms, 60 k-points): 61 s (bands at 11 k-points) and 2.3 min (with a search for the band edges over many further k-points) on 4 vCPUs (Intel Xeon).", "Together these used 29 vCPU-minutes."]}}